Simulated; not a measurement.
{"series": "surface segregation, as the dopant changes (its sublattice: cation sites; crystal: GaN; face: (0001)-2×2 with metal adatoms; cover: none; strain: strained by +3.0% in its plane)", "what_changes": "the dopant", "about": "These values are gathered from the members' own records, and the series may have further members that aren't given here. A pair of members is compared in the methods that have both. The methods disagree on it if two put it in opposite orders, each by more than any stated margin, and it's otherwise too close to tell if one is within that margin. Signs are counted likewise. A percentage is null where the mean size is within the margin. Agreement between methods doesn't show that they're right.", "quantities": [{"quantity": "the segregation energy from a deep layer to the lowest site in the outermost layer of the atoms that it replaces, with any cover left in place, in eV", "methods_and_checks": ["Plane-wave PAW DFT on slabs in the DFT code, with no zero-point terms. The structures were relaxed with r²SCAN+rVV10, and any other method is a single point on those. This sort of step missed our check against measurements. Against 6 measured segregation enthalpies on Si(001) and Ge(001), r²SCAN+rVV10 was off by 0.29 eV on average (53% of their mean size), and too low in 4. On the same structures the error was 0.30 eV (53%) in HSE06-D3(BJ), 0.26 eV (47%) in rev-vdW-DF2, 0.28 eV (51%) in RPBE. Of 9 differences over 0.3 eV between those cases, r²SCAN+rVV10 had the right sign in 8, and was off by 0.39 eV (72%) on average. The references are all one laboratory's, from growth that may not have reached equilibrium, and no compound was checked. RPBE has no dispersion term, so can put a state that dispersion binds, as it does a large adsorbed molecule, far too high. The methods' agreement is therefore also counted without it. "], "members": [{"member": "Al", "r²SCAN+rVV10": 2.09, "HSE06-D3(BJ)": 2.07, "rev-vdW-DF2": 2.14, "RPBE": 2.14}, {"member": "In", "r²SCAN+rVV10": -0.92, "HSE06-D3(BJ)": -0.93, "rev-vdW-DF2": -1.01, "RPBE": -1.09}], "agreement": {"margin": 0.03, "all methods but RPBE": {"on_each_member's_sign": {"agree": 2, "disagree": 0}, "on_each_pair's_order": {"agree": 1, "disagree": 0}}, "all methods": {"on_each_member's_sign": {"agree": 2, "disagree": 0}, "on_each_pair's_order": {"agree": 1, "disagree": 0}}, "HSE06-D3(BJ) against r²SCAN+rVV10": {"on_each_member's_sign": {"agree": 2, "disagree": 0}, "on_each_pair's_order": {"agree": 1, "disagree": 0}, "mean_difference": -0.015, "mean_absolute_difference_as_percent_of_the_mean_size": 1.0, "mean_absolute_difference_in_changes_between_members_as_percent_of_their_mean_size": 0.3}, "rev-vdW-DF2 against r²SCAN+rVV10": {"on_each_member's_sign": {"agree": 2, "disagree": 0}, "on_each_pair's_order": {"agree": 1, "disagree": 0}, "mean_difference": -0.02, "mean_absolute_difference_as_percent_of_the_mean_size": 4.7, "mean_absolute_difference_in_changes_between_members_as_percent_of_their_mean_size": 4.7}, "RPBE against r²SCAN+rVV10": {"on_each_member's_sign": {"agree": 2, "disagree": 0}, "on_each_pair's_order": {"agree": 1, "disagree": 0}, "mean_difference": -0.06, "mean_absolute_difference_as_percent_of_the_mean_size": 7.3, "mean_absolute_difference_in_changes_between_members_as_percent_of_their_mean_size": 7.3}}}, {"quantity": "the segregation energy from a deep layer to the lowest site in the second outermost layer of the atoms that it replaces, with any cover left in place, in eV", "methods_and_checks": ["Plane-wave PAW DFT on slabs in the DFT code, with no zero-point terms. The structures were relaxed with r²SCAN+rVV10, and any other method is a single point on those. This sort of step missed our check against measurements. Against 6 measured segregation enthalpies on Si(001) and Ge(001), r²SCAN+rVV10 was off by 0.29 eV on average (53% of their mean size), and too low in 4. On the same structures the error was 0.30 eV (53%) in HSE06-D3(BJ), 0.26 eV (47%) in rev-vdW-DF2, 0.28 eV (51%) in RPBE. Of 9 differences over 0.3 eV between those cases, r²SCAN+rVV10 had the right sign in 8, and was off by 0.39 eV (72%) on average. The references are all one laboratory's, from growth that may not have reached equilibrium, and no compound was checked. RPBE has no dispersion term, so can put a state that dispersion binds, as it does a large adsorbed molecule, far too high. The methods' agreement is therefore also counted without it. "], "members": [{"member": "Al", "r²SCAN+rVV10": 0.33, "HSE06-D3(BJ)": 0.35, "rev-vdW-DF2": 0.34, "RPBE": 0.36}, {"member": "In", "r²SCAN+rVV10": -0.7, "HSE06-D3(BJ)": -0.68, "rev-vdW-DF2": -0.7, "RPBE": -0.71}], "agreement": {"margin": 0.03, "all methods but RPBE": {"on_each_member's_sign": {"agree": 2, "disagree": 0}, "on_each_pair's_order": {"agree": 1, "disagree": 0}}, "all methods": {"on_each_member's_sign": {"agree": 2, "disagree": 0}, "on_each_pair's_order": {"agree": 1, "disagree": 0}}, "HSE06-D3(BJ) against r²SCAN+rVV10": {"on_each_member's_sign": {"agree": 2, "disagree": 0}, "on_each_pair's_order": {"agree": 1, "disagree": 0}, "mean_difference": 0.02, "mean_absolute_difference_as_percent_of_the_mean_size": 3.9, "mean_absolute_difference_in_changes_between_members_as_percent_of_their_mean_size": 0.0}, "rev-vdW-DF2 against r²SCAN+rVV10": {"on_each_member's_sign": {"agree": 2, "disagree": 0}, "on_each_pair's_order": {"agree": 1, "disagree": 0}, "mean_difference": 0.005, "mean_absolute_difference_as_percent_of_the_mean_size": 1.0, "mean_absolute_difference_in_changes_between_members_as_percent_of_their_mean_size": 1.0}, "RPBE against r²SCAN+rVV10": {"on_each_member's_sign": {"agree": 2, "disagree": 0}, "on_each_pair's_order": {"agree": 1, "disagree": 0}, "mean_difference": 0.01, "mean_absolute_difference_as_percent_of_the_mean_size": 3.9, "mean_absolute_difference_in_changes_between_members_as_percent_of_their_mean_size": 3.9}}}]}